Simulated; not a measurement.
{"formula": "Ca4RuN4", "space_group": "P-1", "property": "electronic permittivity and Born charges", "method": {"name": "HSE06 perturbation theory, with the ions held, on the structure from r²SCAN", "program": "dft", "known_error": "In our tests of HSE06 on 19 crystals without moments, the electronic permittivity was typically 2% from the measured one, and at worst 35% too low."}, "notes": ["The indices and the reflectance, at normal incidence, hold well below the gap and above the vibrations, and the polarisability is by Clausius and Mossotti's relation. A single permittivity is a mean over directions, and the single index and the reflectance follow from the mean electronic permittivity. The principal indices are listed lowest first, and the birefringence is their spread.", "Tensors have x along a and y in the plane of a and b, and a Born tensor is that of the atom at its site's listed position, with a row for each direction of the field. An element's sites are numbered in the structure's order.", "The structure's stability wasn't tested in HSE06."], "caution": "Some of these results are doubtful; see the notes after them.", "structure": {"cell": {"a": 6.022, "b": 6.035, "c": 8.573, "alpha": 87.48, "beta": 70.16, "gamma": 69.34}, "sites": [["Ca", "2i", 0.0612, 0.2338, 0.4317], ["Ca", "2i", 0.1908, 0.2265, 0.0192], ["Ca", "2i", 0.2689, 0.7166, 0.1533], ["Ca", "2i", 0.4289, 0.2926, 0.6209], ["Ru", "2i", 0.382, 0.8003, 0.7564], ["N", "2i", 0.1708, -0.0002, 0.6614], ["N", "2i", 0.2695, 0.554, 0.8907], ["N", "2i", 0.3008, 0.4828, 0.3829], ["N", "2i", 0.4206, 0.0232, 0.2018]], "relaxed_in": "r²SCAN", "starting_structure": "a calculated one from the Materials Project"}, "values": {"electronic_permittivity": 7.89, "refractive_index": 2.81, "principal_refractive_indices": [2.642, 2.859, 2.919], "birefringence": 0.277, "reflectance_below_the_gap": 0.226, "electronic_polarisability_Å3_per_formula_unit": 22.7, "electronic_permittivity_tensor": [[8.17, -0.06, -0.63], [-0.06, 8.2, 0.08], [-0.63, 0.08, 7.31]], "born_charges_e": [{"site": "Ca1", "mean": 2.56, "tensor": [[2.98, -0.21, -0.37], [-0.34, 2.1, -0.11], [-0.27, 0.22, 2.61]]}, {"site": "Ca2", "mean": 2.33, "tensor": [[2.43, 0.02, -0.12], [0.04, 2.25, 0.01], [-0.41, -0.22, 2.3]]}, {"site": "Ca3", "mean": 2.46, "tensor": [[2.44, -0.03, 0.15], [-0.04, 2.72, 0.16], [0.48, -0.08, 2.23]]}, {"site": "Ca4", "mean": 2.28, "tensor": [[1.57, 0.36, 0.12], [0.45, 2.47, -0.23], [0.01, 0.06, 2.81]]}, {"site": "Ru", "mean": 0.62, "tensor": [[1.38, -0.93, 1.05], [-0.57, 1.24, -1.28], [1.24, -1.83, -0.74]]}, {"site": "N1", "mean": -2.49, "tensor": [[-2.74, 1.94, -1.17], [1.28, -2.6, 1.3], [-1.25, 1.23, -2.13]]}, {"site": "N2", "mean": -2.46, "tensor": [[-2.09, -0.72, 0.45], [-0.48, -2.95, 0.71], [0.46, 1.24, -2.34]]}, {"site": "N3", "mean": -2.6, "tensor": [[-2.49, 0.19, 0.29], [0.48, -2.64, -0.4], [0.42, -0.36, -2.67]]}, {"site": "N4", "mean": -2.71, "tensor": [[-3.48, -0.61, -0.39], [-0.81, -2.58, -0.16], [-0.68, -0.26, -2.07]]}]}, "ground_state": {"method": "r²SCAN", "program": "dft", "energy_above_hull_meV_per_atom": 95, "magnetic_order": "none"}, "notes_on_the_results": {"notes": ["Where the gap without exact exchange is narrow or closed, as it is here, HSE06's electronic permittivity can be far off.", "The remaining notes are on the crystal's structure and ground state.", "In r²SCAN, a gap as narrow as this crystal's is often half the real one, or less."]}, "run_times": {"this_property": ["HSE06 single point (18 atoms, 32 k-points): 36 s on 16 vCPUs (Intel Xeon).", "HSE06 DFPT permittivity and Born charges with their ground state (18 atoms, 32 k-points, further k-points of its own for the field's response): 93 s on 32 vCPUs (AMD EPYC).", "Together these used 59 vCPU-minutes."]}}